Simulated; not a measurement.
{"formula": "Ca3Zn3Te2O12", "space_group": "Ia-3d", "property": "point defect", "of": {"defect": "Ca vacancy"}, "method": {"name": "r²SCAN supercell at one k-point, searched from several starting structures in PBEsol, corrected for its size, and set against HSE06's band edges", "program": "VASP 6.6.1, with our DFT code for the band edges and the permittivity, and pydefect 0.10.1 for the correction", "known_error": "This sort of defect wasn't checked systematically, but donors' levels deeper than 0.1 eV were 0.4 eV from measured ones on average, and anion vacancies' 0.6 eV, and localised holes were up to 0.8 eV too deep; formation energies were 0.5 eV off for Schottky and Frenkel pairs, nearly all in halides, and a like calculation of neutral oxygen vacancies was 0.8 eV off."}, "notes": ["At a charge of 0 or above, the vacancy's holes can bond the anions around it in many ways. So further starting structures brought those anions together, or moved one towards the empty site. The most promising new structures, if any, were also relaxed in r²SCAN, and count where it finds them clearly lower. A still lower one isn't ruled out.", "The remaining notes are on the crystal's structure and ground state.", "The gap in r²SCAN is typically 20 to 30% too narrow, by our tests."], "caution": "Some of these results are doubtful; see the notes after them.", "structure": {"cell": {"a": 12.575}, "sites": [["Ca", "24c", 0.125, 0, 0.25], ["Zn", "24d", 0.375, 0, 0.25], ["Te", "16a", 0, 0, 0], ["O", "96h", 0.0268, 0.0499, 0.6429]], "relaxed_in": "r²SCAN", "starting_structure": "a measured one from the Crystallography Open Database"}, "values": {"host_band_gap_eV": 4.23, "stable_charges": null, "transition_levels": [{"charges": "+2/+1", "above_valence_band_eV": 0.51, "below_conduction_band_eV": 3.72}, {"charges": "+1/0", "above_valence_band_eV": null, "below_conduction_band_eV": null}, {"charges": "0/-1", "above_valence_band_eV": null, "below_conduction_band_eV": null}, {"charges": "-1/-2", "above_valence_band_eV": 1.74, "below_conduction_band_eV": 2.49, "kind": "hole localised at the defect"}], "formation_energy_with_fermi_level_at_valence_band_top_eV": {"+2": 3.29, "+1": 3.8, "0": null, "-1": 5.35, "-2": 7.1}, "formation_energy_with_fermi_level_in_mid_gap_eV": 2.87, "growth_for_these_energies": {"favours_the_defect": "most", "chemical_potentials_from_elements_at_0_K_eV": {"Ca": -6.58}, "in_equilibrium_with": ["O₂ gas at 1000 K and 1 bar", "solid Zn₃TeO₆ (structure by analogy)", "solid Zn₂Te₃O₈ from the Materials Project"]}, "opposite_growth": {"chemical_potentials_from_elements_at_0_K_eV": {"Ca": -4.68}, "in_equilibrium_with": ["elemental Te", "solid Ca₃TeO₆ (structure by analogy)", "solid ZnO from the Materials Project"], "adds_to_formation_energy_eV": 1.9}, "unpaired_electrons": {"+2": 2, "+1": 1, "0": 0, "-1": 1, "-2": 0}, "capture_of_a_carrier": {"charge_before": -1, "captures": "electron", "zero_phonon_line_eV": 2.49, "relaxation_energy_eV": 1.11, "mean_phonon_energy_meV": 54, "huang_rhys_factor": 20.7, "classical_barrier_to_nonradiative_capture_eV": 0.43, "emission_peak_if_radiative_eV": 1.38, "emission_width_at_300_K_eV": 0.65}}, "ground_state": {"method": "r²SCAN", "program": "our DFT code", "energy_above_hull_meV_per_atom": 0, "magnetic_order": "none"}, "notes_on_the_results": {"notes": ["Charges from +4 to −2 were calculated, in a supercell of 80 atoms whose images lie 10.9 Å apart. There, at one mean-value k-point, away from Γ, VASP relaxed 40 defect structures with PBEsol, and then, with r²SCAN, the best at each charge that the defect held. A relaxation stops, often at its first step in the second functional, once it is predicted to gain under 4 meV more in the first or 8 meV in the second, and that gain is counted. One that runs out of steps may have up to 50 meV left. The size correction (after Kumagai and Oba) uses a static permittivity of 10.1.", "Aligned by the mean electrostatic potential, HSE06's valence-band top lies 0.88 eV below r²SCAN's, and its conduction-band bottom 0.35 eV above r²SCAN's, whose gap is 3.00 eV with the supercell's settings. These values leave out spin–orbit coupling, which hardly changes the ground state's gap. Unless it is said below, a deep level stays put while those edges move, so its depth changes by that edge's shift.", "The charges' crossing (+1/−2) lies 1.10 eV above the valence-band top. At the level (−1/−2) the hole is localised on a single O (one with 1 Ca, 1 Te and 1 Zn neighbours). Its energy is taken from the orbital that it empties, in the distorted cell with that orbital filled, since r²SCAN would spread it out, and moves with the valence-band top from r²SCAN to HSE06.", "At a charge of −2, its 8 nearest O (at first 2.42 to 2.55 Å away) move about 0.15 Å outwards. At a charge of +1, with one unpaired electron and 89% of the atoms' spin on two O, its 8 nearest O (at first 2.42 to 2.55 Å away) move by up to 0.2 Å outwards and 0.2 Å inwards, and two O have formed a bond of 1.32 Å. At a charge of +2, with two unpaired electrons and 81% of the atoms' spin on two O, one O atom nearby moves 1.2 Å, and then has 1 O at 1.25 Å, while one other O atom moves 0.9 Å towards the site. At a charge of −1 the defect has the localised hole. 73% of its orbital is on one O, with 8% on another O nearby. The first O's bond to Te, of 1.89 Å, lengthens by 0.11 Å, its bond to Zn, of 1.90 Å, lengthens by 0.05 Å, and its bond to Ca, of 2.43 Å, lengthens by 0.20 Å.", "At a charge of −1 the defect can capture an electron from the conduction-band bottom, which frees 2.49 eV. The atoms then move, by 2.4 amu^½ Å in mass-weighted distance, and give 1.11 eV to phonons, so the emission peaks at 1.38 eV. Of that relaxation, 0.32 eV is the correction for the cell's size, mostly for the ions' polarisation beyond it. The motion and its forces are only those within the cell. By the forces that set off that motion, the phonons' mean energy is 54 meV, and so the Huang–Rhys factor is 21. That makes the band 0.57 eV wide at half its height in the cold, and 0.65 eV at 300 K. The two states' parabolas cross 0.43 eV up, which is the classical barrier to capture without light. Any error in HSE06's gap passes into these energies. Stiff modes rule the phonons' mean energy, so the Huang–Rhys factor is a lower bound. In our tests in GaN, this method's emission peaks were 0.15 to 0.9 eV too low.", "These further numbers aren't settled. A state at a charge of +3 isn't counted, since this method can't put a further, loosely held hole on the same footing as the trapped first one. If it is counted, then by r²SCAN's own states, at +4, +3, +2, +1, 0, −1 and −2, without the trapped one, (+3/+2) lies 0.36 eV above the valence-band top.", "The closed shell at a charge of 0 came out unstable beside a stable open one, from whose structure it wasn't started. So a lower form or spin of it may have been missed, and its energy and levels aren't settled. With the Fermi level at the valence-band top, Zn on Ca's site and a distant vacancy of Zn together cost 2.2 eV less, so there this vacancy may turn into such a pair. By this method a hole also traps itself in the perfect crystal, by 0.45 eV, so no more than the rest of its depth binds it to the defect.", "These numbers aren't settled, and are only for information. The charges that came out stable are +2, +1, −1 and −2. With the Fermi level at the valence-band top, the formation energy came out at 5.02 eV at a charge of 0. Counted from the valence-band top, the runs put the level (+1/−1) at 0.78 eV.", "With the Fermi level at the valence-band top, the formation energy is 4.50 eV at a charge of +4. By these runs that charge is never stable, and in a larger cell the defect may not keep it.", "O₂ is taken as no richer than at 1000 K and 1 bar, and all else is at 0 K. With the Fermi level less than 0.68 eV below the conduction-band bottom its energy is below zero, so it would form until it had pushed the Fermi level back.", "The level (+2/+1) lies inside r²SCAN's own valence band, and would leave the gap if it moved with that edge to HSE06's. By this method, the last hole at a charge of +2 is bound hardly more deeply, if at all, than one that traps itself in the perfect crystal, which gains 0.45 eV with its self-interaction avoided. So it may belong or pass to the host, and that charge may not be stable. Its structure at a charge of 0 isn't described here, and may differ by bonds that are broken or made. Each charge's spin was chosen at a k-point that splits degenerate levels, and in PBEsol unless another came close there, so a higher one may be the true one. Only the nearest neighbours are listed, so longer bonds may be left out. HSE06 often makes so wide a gap too narrow, by a few tenths of an eV or, in the widest, by over 2 eV, so levels may lie further from one edge or both than is given, and one just inside the true gap may be missed. The edges' error also passes into the formation energies of charged states, and of those with a shallow or localised carrier."]}, "run_times": {"this_property": ["Our DFT code, r²SCAN single point (80 atoms, 3×3×3 k-mesh): 11 s on 16 vCPUs (AMD EPYC).", "Our DFT code, HSE06 single point (80 atoms, 2×2×2 k-mesh): 2.8 min on 32 vCPUs (AMD EPYC).", "Our DFT code, r²SCAN single point with band energies (80 atoms, 3×3×3 k-mesh, bands at 4 k-points): 17 s on 16 vCPUs (AMD EPYC).", "Our DFT code, r²SCAN DFPT Γ-point phonons, permittivity and Born charges with their ground state (80 atoms, 3×3×3 k-mesh, further k-points of its own for the field's response): 24 min on 16 vCPUs (Intel Xeon).", "pydefect, finite-size charge corrections, 45 runs: 2 to 3 s each on 4 vCPUs, summing to 1.7 min.", "Its runs, timed or not, include those on the perfect crystal, and any on an element, but not those behind its hull of competing phases."]}}